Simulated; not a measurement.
{"formula": "C12H10HgSe2", "space_group": "P2_1/c", "property": "Bader charges", "method": {"name": "r²SCAN+rVV10, with Bader's analysis of the density", "program": "our DFT code", "known_error": "In our tests on over 100 crystals, our DFT code's and VASP's mean charges of an element differed by 0.01 e in the median, and by about 0.3 e at most, in perchlorates, where our DFT code's match a calculation with all the electrons."}, "notes": ["Sites are numbered by element in the order of the structure's list, and are given only where an element's atoms differ by 0.05 e or more.", "A Bader charge is not an oxidation state: in a salt it's usually smaller, and in an alloy it also counts how the atoms share the space.", "Our own script averages the atoms' charges, and gives any maximum of the density on a bond between two like atoms of a non-metal or metalloid to those atoms.", "The values leave out spin–orbit coupling.", "The remaining notes are on the crystal's structure and ground state.", "In a crystal of molecules, the gap in r²SCAN+rVV10 was typically 35 to 45% narrower than by G₀W₀ in our tests."], "structure": {"cell": {"a": 14.666, "b": 5.512, "c": 7.261, "beta": 103.18}, "sites": [["Hg", "2a", 0, 0, 0], ["C", "4e", 0.2215, 0.0106, 0.3061], ["C", "4e", 0.2544, 0.6906, 0.7249], ["C", "4e", 0.2823, 0.1997, 0.3786], ["C", "4e", 0.3476, 0.7012, 0.7135], ["C", "4e", 0.376, 0.1851, 0.3699], ["C", "4e", 0.4088, 0.5143, 0.7873], ["H", "4e", 0.2074, 0.6611, 0.1716], ["H", "4e", 0.2572, 0.1442, 0.9431], ["H", "4e", 0.3717, 0.6429, 0.1469], ["H", "4e", 0.4231, 0.1687, 0.9292], ["H", "4e", 0.4819, 0.5247, 0.7812], ["Se", "4e", 0.0945, 0.0199, 0.3356]], "relaxed_in": "r²SCAN+rVV10", "starting_structure": "a measured one from the Crystallography Open Database"}, "values": {"mean_charges_e": {"Hg": 0.43, "C": -0.07, "H": 0.06, "Se": -0.09}, "charges_of_unlike_sites_e": {"C1": -0.24, "C2": -0.02, "C3": -0.02, "C4": -0.04, "C5": -0.05, "C6": -0.05}, "mean_basin_volumes_Å3": {"Hg": 28.3, "C": 11.0, "H": 6.3, "Se": 31.2}}, "ground_state": {"method": "r²SCAN+rVV10", "program": "our DFT code", "energy_above_hull_meV_per_atom": 177, "magnetic_order": "none"}, "run_times": {"this_property": ["Our DFT code, r²SCAN+rVV10 single point with Bader charges (50 atoms, 64 k-points): 32 s on 16 vCPUs (Intel Xeon)."]}}